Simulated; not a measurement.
{"formula": "CaFeP2O7", "space_group": "P-1", "property": "band gap and magnetic moments under pressure", "method": {"name": "r²SCAN+U (U = 2.5 eV on Fe), from cells of slightly less and more volume with the shape and atoms relaxed, at 0 K", "program": "dft", "known_error": "In our tests of r²SCAN on nine mostly stiff crystals without moments, the gap's dE/d ln V was on average 1.0 eV from the measured one and its dE/dP 7 meV per GPa, though a soft crystal's error per GPa can be many times that, and those tests say nothing of a magnet's slopes."}, "notes": ["The remaining notes are on the crystal's structure and ground state.", "In our tests on oxides, the gap in r²SCAN with a U missed measured ones by 0.5 eV on average, and was about as often too wide as too narrow.", "r²SCAN+U can choose the wrong magnetic order, or give one to a crystal that really has none."], "caution": "Some of these results are doubtful; see the notes after them.", "structure": {"cell": {"a": 5.93, "b": 6.522, "c": 7.511, "alpha": 81.77, "beta": 86.76, "gamma": 70.23}, "sites": [["Ca", "2i", 0.1905, 0.3361, 0.3288], ["Fe", "2i", 0.2334, 0.8722, 0.8046], ["P", "2i", 0.2683, 0.7905, 0.399], ["P", "2i", 0.3338, 0.3386, 0.8795], ["O", "2i", 0.1246, 0.0118, 0.2982], ["O", "2i", 0.1198, 0.6461, 0.4619], ["O", "2i", 0.1611, 0.5758, 0.8534], ["O", "2i", 0.2262, 0.1787, 0.8234], ["O", "2i", 0.4157, 0.8136, 0.5501], ["O", "2i", 0.4331, 0.2761, 0.0693], ["O", "2i", 0.4448, 0.6541, 0.2537]], "relaxed_in": "r²SCAN+U (U = 2.5 eV on Fe)", "starting_structure": "a calculated one from the Alexandria database"}, "values": {"gap_slope_with_pressure_meV_per_GPa": -3.4, "gap_slope_with_log_volume_eV": 0.25, "least_direct_gap_slope_with_log_volume_eV": 0.35, "log_moment_slope_with_log_volume": 0.03, "hydrostatic_bulk_modulus_GPa": 75.6}, "ground_state": {"method": "r²SCAN+U", "program": "dft", "energy_above_hull_meV_per_atom": 16, "band_gap_eV": 3.62, "magnetic_order": "antiferromagnetic"}, "notes_on_the_results": {"notes": ["With 2% less and more volume (steps of 0.02 in ln V), and the shape and atoms relaxed, in the same magnetic order, the pressure changes by +1.53 and −1.50 GPa, which is a bulk modulus of 75.6 GPa. Each 1% of volume changes a by 0.22%, b by 0.32% and c by 0.38%, and the angles too.", "The r²SCAN+U gap changes by −6 meV when squeezed and by +4 meV when stretched, so dE/d ln V is 0.25 eV and dE/dP is −3.4 meV per GPa.", "The least direct gap changes by −8 meV when squeezed and by +6 meV when stretched, so its dE/d ln V is 0.35 eV and its dE/dP is −4.6 meV per GPa.", "The integral of the spin density's size, which is 0.36 μB per atom, changes by −0.06% when squeezed and by +0.05% when stretched, so d ln m/d ln V is 0.03.", "A slope of under 1 eV in the volume is within the method's error, so even its sign is unsure.", "The remaining notes are on the crystal's structure and ground state.", "The crystal lies 16 meV per atom above another structure of this formula, one from the Materials Project in space group P-1 too but with its atoms arranged differently."]}, "run_times": {"this_property": ["r²SCAN+U relaxation in a fixed cell, 11 runs (44 atoms, 80 k-points, spin-polarised): from 1.9 min (4 steps) to 3.6 min (6 steps) on 16 vCPUs (AMD EPYC), summing to 28 min.", "r²SCAN+U single point with band energies, 3 runs (44 atoms, 80 k-points, spin-polarised): from 61 s (bands at 37 k-points) to 83 s (bands at 50 k-points) on 16 vCPUs (AMD EPYC), summing to 3.8 min.", "Together these used 8.6 vCPU-hours."]}}